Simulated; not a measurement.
{"formula": "HfZrO4", "space_group": "P-1", "property": "a dopant's or impurity's charge states, levels and formation energy", "of": {"defect": "interstitial Pd"}, "series": ["Guests between the atoms in HfZrO4 (P-1)", "Pd between the atoms in different crystals"], "results": {"r²SCAN": {"method": {"name": "r²SCAN supercell at one k-point, searched from several starting structures in PBEsol, corrected for its size, and set against HSE06's band edges, with the energies of the states that are stable or nearly so from a larger supercell of 144 atoms", "program": "VASP 6.6.1 for the supercells and the alignment of the band edges, and our DFT code for the host's permittivities, gap in HSE06 and competing phases, with our own scripts for the search, the relaxations and the size correction", "known_error": "As it's run here, against 10 measured levels of interstitials (all in Si or Ge), this method was 0.08 eV off on average, or 7% of the gap (18% at worst), where guessing mid-gap is 27% off. Any that it didn't find in the gap (2) count as at its edge. That passed our mark. As it's run here, against 33 measured levels of 4d and 5d metals on a site (21 in Si or Ge), this method was 0.18 eV off on average, or 14% of the gap (35% at worst), and mostly too high, where guessing mid-gap is 26% off. Any that it didn't find in the gap (5) count as at its edge. That passed our mark. The tests of the method as it's run here weren't blind: the calculation, and our rules for which values count, were refined after results on those cases had been seen, though nothing was fitted to them. Formation energies were checked only for 8 interstitial 3d metals in Si, and were 0.43 eV (16%) from measured ones on average, and mostly too low.", "formation_energies": "They are VASP's, all lowered by 0.08 eV, which is our DFT code's difference from it on single points at a charge of +2, each with its own elements. That is because VASP's PAW files here are lighter."}, "values": {"host_band_gap_in_HSE06_eV": 5.38, "stable_charges": [3, 2, 1, 0, -2], "further_charges_may_be_stable": true, "transition_levels": [{"charges": "+3/+2", "above_valence_band_eV": 0.52, "below_conduction_band_eV": 4.86}, {"charges": "+2/+1", "above_valence_band_eV": 2.99, "below_conduction_band_eV": 2.39}, {"charges": "+1/0", "above_valence_band_eV": 3.01, "below_conduction_band_eV": 2.37}, {"charges": "0/-2", "above_valence_band_eV": 4.72, "below_conduction_band_eV": 0.66}], "formation_energy_with_fermi_level_at_valence_band_top_eV": {"+4": -2.34, "+3": -2.45, "+2": -1.93, "+1": 1.06, "0": 4.08, "-1": 9.03, "-2": 13.52}, "formation_energy_with_fermi_level_in_mid_gap_eV": 3.45, "growth_for_these_energies": {"favours_the_defect": "most", "chemical_potentials_from_elements_at_0_K_eV": {"Pd": 0.0}, "in_equilibrium_with": ["elemental Pd"]}, "unpaired_electrons": {"+3": 1, "+2": 0, "+1": 1, "0": 0, "-2": 0}, "capture_of_a_carrier": {"charge_before": 1, "captures": "hole", "zero_phonon_line_eV": 2.99, "relaxation_energy_eV": 1.17, "mean_phonon_energy_meV": null, "huang_rhys_factor": null, "classical_barrier_to_nonradiative_capture_eV": null, "emission_peak_if_radiative_eV": 1.82, "emission_width_at_300_K_eV": 0.68}}, "bader_charges": {"method": "Bader's partition of r²SCAN's density in our DFT code, on VASP's structures and spins, in units of e. They are usually much smaller than formal charges.", "by_the_cell's_charge": {"+3": {"guest": 1.06, "nearest_neighbours": [{"element": "O", "count": 4, "mean_charge": -1.19, "in_the_perfect_crystal": -1.33}]}, "+2": {"guest": 0.78, "nearest_neighbours": [{"element": "O", "count": 4, "mean_charge": -1.22, "in_the_perfect_crystal": -1.33}]}, "+1": {"guest": 0.45, "nearest_neighbours": [{"element": "Hf", "count": 2, "mean_charge": 2.66, "in_the_perfect_crystal": 2.73}, {"element": "O", "count": 4, "mean_charge": -1.27, "in_the_perfect_crystal": -1.33}]}, "0": {"guest": 0.05, "nearest_neighbours": [{"element": "O", "count": 3, "mean_charge": -1.29, "in_the_perfect_crystal": -1.34}]}, "−2": {"guest": -0.6, "nearest_neighbours": [{"element": "Zr", "count": 1, "mean_charge": 2.48, "in_the_perfect_crystal": 2.69}, {"element": "O", "count": 3, "mean_charge": -1.34, "in_the_perfect_crystal": -1.36}]}, "−3": {"guest": -0.72, "nearest_neighbours": [{"element": "Zr", "count": 2, "mean_charge": 2.37, "in_the_perfect_crystal": 2.69}, {"element": "O", "count": 3, "mean_charge": -1.35, "in_the_perfect_crystal": -1.36}]}}}, "second_code": {"method": "Our DFT code repeated the stable states in r²SCAN as single points on VASP's structures and spins, with its own PAW files and its own energies of the elements. It then searched each for a lower electronic state, with the spin free and the atoms held. The structures, the band edges, any change in a larger supercell and any hydrogen-like estimate are taken from the first calculation, so those aren't checked.", "levels_above_valence_band": {"(+3/+2)": {"VASP_eV": 0.52, "dft_eV": 0.53, "difference_as_percent_of_the_gap": 0.2}, "(+2/+1)": {"VASP_eV": 2.99, "dft_eV": 3.0, "difference_as_percent_of_the_gap": 0.3}, "(+1/0)": {"VASP_eV": 3.01, "dft_eV": 3.03, "difference_as_percent_of_the_gap": 0.3}, "(0/−2)": {"VASP_eV": 4.72, "dft_eV": 4.74, "difference_as_percent_of_the_gap": 0.4}}, "formation_energy_from_the_elements_in_mid_gap": {"VASP_eV": 3.54, "dft_eV": 3.45, "difference_as_percent": -2.3}, "search_by_charge": {"+3": "It found no state more than 0.05 eV lower.", "+2": "It found no state more than 0.05 eV lower.", "+1": "It found no state more than 0.05 eV lower.", "0": "It found no state more than 0.05 eV lower.", "−2": "It found no state more than 0.05 eV lower.", "−3": "It found no state more than 0.05 eV lower."}}, "g0w0": {"method": "Our DFT code ran G₀W₀ from r²SCAN, without spin–orbit coupling, on the host's own cell, with a k-mesh of 3×3×3, and on the defect's closed shells, with the supercell's 72 sites and one k-point. A closed shell's quasiparticle gives the level with the atoms held, and our own code corrects that for the cell's size, taking its charge as a point. VASP's energy of the relaxation that follows is added where an electron leaves, and subtracted where one arrives. A level that takes several electrons at once is the mean of its steps. These levels weren't converged in the cell's size or checked against measurements, and a d or f level can depend strongly on the functional from which G₀W₀ starts.", "host's_gap_eV": 5.74, "levels": {"(+3/+2)": {"r²SCAN's_level_as_percent_of_HSE06's_gap": 10, "doubt": "Our DFT code warned of this quasiparticle, or it mixes several of r²SCAN's orbitals.", "G₀W₀'s_level_above_its_valence_band_eV": 0.0, "as_percent_of_its_gap": 0, "steps": [{"from_charge": 2, "to_charge": 3, "G₀W₀'s_level_with_the_atoms_held_eV": -0.45, "r²SCAN's_relaxation_energy_eV": 0.46, "change_in_a_larger_supercell_eV": -0.01}]}, "(+2/+1)": {"r²SCAN's_level_as_percent_of_HSE06's_gap": 56, "G₀W₀'s_level_above_its_valence_band_eV": 2.94, "as_percent_of_its_gap": 51, "steps": [{"from_charge": 2, "to_charge": 1, "G₀W₀'s_level_with_the_atoms_held_eV": 4.15, "r²SCAN's_relaxation_energy_eV": 1.24, "change_in_a_larger_supercell_eV": 0.03}]}, "(+1/0)": {"r²SCAN's_level_as_percent_of_HSE06's_gap": 56, "G₀W₀'s_level_above_its_valence_band_eV": 3.11, "as_percent_of_its_gap": 54, "steps": [{"from_charge": 0, "to_charge": 1, "G₀W₀'s_level_with_the_atoms_held_eV": 1.74, "r²SCAN's_relaxation_energy_eV": 1.4, "change_in_a_larger_supercell_eV": -0.03}]}, "(0/−2)": {"r²SCAN's_level_as_percent_of_HSE06's_gap": 88, "G₀W₀'s_level_above_its_valence_band_eV": 4.99, "as_percent_of_its_gap": 87, "steps": [{"from_charge": 0, "to_charge": -1, "G₀W₀'s_level_with_the_atoms_held_eV": 5.82, "r²SCAN's_relaxation_energy_eV": 0.53, "change_in_a_larger_supercell_eV": 0.05}, {"from_charge": -2, "to_charge": -1, "G₀W₀'s_level_with_the_atoms_held_eV": 3.63, "r²SCAN's_relaxation_energy_eV": 1.0, "change_in_a_larger_supercell_eV": 0.01}]}}}}, "HSE06": {"method": {"name": "HSE06 supercell at one k-point, with the atoms relaxed from where r²SCAN left them after a search in PBEsol, and corrected for its size, with r²SCAN's changes of energy in a larger supercell of 144 atoms", "program": "Our DFT code, after the semilocal runs in VASP 6.6.1, with our own scripts for the search, the relaxations and the size correction", "known_error": "As it's run here, against 9 measured levels of interstitials (all in Si or Ge), this method was 0.13 eV off on average, or 12% of the gap (28% at worst), where guessing mid-gap is 26% off. Any that it didn't find in the gap (2) count as at its edge. That missed our pass mark, since it lacked over a fifth of the levels. It gave no value for 1 more. As it's run here, against 33 measured levels of 4d and 5d metals on a site (21 in Si or Ge), this method was 0.12 eV off on average, or 10% of the gap (32% at worst), and mostly too high, where guessing mid-gap is 26% off. Any that it didn't find in the gap (6) count as at its edge. That passed our mark. The tests of the method as it's run here weren't blind: the calculation, and our rules for which values count, were refined after results on those cases had been seen, though nothing was fitted to them."}, "values": {"host_band_gap_eV": 5.45, "stable_charges": [3, 2, 1, 0, -2], "transition_levels": [{"charges": "+3/+2", "above_valence_band_eV": 0.26, "below_conduction_band_eV": 5.18}, {"charges": "+2/+1", "above_valence_band_eV": 3.02, "below_conduction_band_eV": 2.43}, {"charges": "+1/0", "above_valence_band_eV": 3.13, "below_conduction_band_eV": 2.32}, {"charges": "0/-2", "above_valence_band_eV": 4.89, "below_conduction_band_eV": 0.56}], "capture_of_a_carrier": {"charge_before": 1, "captures": "hole", "zero_phonon_line_eV": 3.02, "relaxation_energy_eV": 1.35, "mean_phonon_energy_meV": null, "huang_rhys_factor": null, "classical_barrier_to_nonradiative_capture_eV": null, "emission_peak_if_radiative_eV": 1.68, "emission_width_at_300_K_eV": 0.74}}}, "DD-RSH-CAM": {"method": {"name": "DD-RSH-CAM supercell at one k-point, with the atoms relaxed from where r²SCAN left them after a search in PBEsol, and corrected for its size, with r²SCAN's changes of energy in a larger supercell of 144 atoms", "program": "Our DFT code, after the semilocal runs in VASP 6.6.1, with our own scripts for the search, the relaxations and the size correction", "known_error": "As it's run here, against 9 measured levels of interstitials (all in Si or Ge), this method was 0.23 eV off on average, or 20% of the gap (54% at worst), and mostly too high, where guessing mid-gap is 26% off. Any that it didn't find in the gap (2) count as at its edge. That missed our pass mark, since it lacked over a fifth of the levels. It gave no value for 1 more. As it's run here, against 31 measured levels of 4d and 5d metals on a site (21 in Si or Ge), this method was 0.17 eV off on average, or 13% of the gap (32% at worst), and mostly too high, where guessing mid-gap is 25% off. Any that it didn't find in the gap (6) count as at its edge. That passed our mark. It gave no value for 2 more. The tests of the method as it's run here weren't blind: the calculation, and our rules for which values count, were refined after results on those cases had been seen, though nothing was fitted to them."}, "values": {"host_band_gap_eV": 6.53, "stable_charges": [4, 3, 2, 1, 0, -2], "further_charges_may_be_stable": true, "transition_levels": [{"charges": "+4/+3", "above_valence_band_eV": 0.54, "below_conduction_band_eV": 5.99}, {"charges": "+3/+2", "above_valence_band_eV": 0.79, "below_conduction_band_eV": 5.73}, {"charges": "+2/+1", "above_valence_band_eV": 3.58, "below_conduction_band_eV": 2.94}, {"charges": "+1/0", "above_valence_band_eV": 4.03, "below_conduction_band_eV": 2.49}, {"charges": "0/-2", "above_valence_band_eV": 5.65, "below_conduction_band_eV": 0.88}], "capture_of_a_carrier": {"charge_before": 1, "captures": "hole", "zero_phonon_line_eV": 3.58, "relaxation_energy_eV": 1.45, "mean_phonon_energy_meV": null, "huang_rhys_factor": null, "classical_barrier_to_nonradiative_capture_eV": null, "emission_peak_if_radiative_eV": 2.13, "emission_width_at_300_K_eV": 0.78}}}}, "agreement": "The functionals r²SCAN, HSE06 and DD-RSH-CAM agree that this defect can turn positive (a donor level) or negative (an acceptor level), but not on its charges: in r²SCAN and HSE06 it is stable at a charge of +3, +2, +1, 0 and −2; in DD-RSH-CAM at +4, +3, +2, +1, 0 and −2. A level counts here however deep it is, and needn't dope the crystal. Further charges may be stable in r²SCAN and DD-RSH-CAM. Of the levels that can be compared, (+3/+2) differs most: r²SCAN, HSE06 and DD-RSH-CAM put it 10%, 5% and 12% of the way up their gaps, and differ by 7% of the gap. These results aren't independent: the hybrids start from r²SCAN's structures and spins, or from each other's, and try no other charge, and r²SCAN takes HSE06's band edges.", "formation_energy_from_the_elements_in_mid_gap": {"about": "The guest comes from its element at 0 K, and any atom that it replaces returns to its own, so no compound limits their chemical potentials. The Fermi level is in the middle of HSE06's gap, and each method has its own lowest charge there. The elements have r²SCAN's structures and magnetic orders in each method, but for weak moments and moves worth under 0.05 eV, and any change that r²SCAN found in a larger supercell is added in each. Unless it's noted otherwise, the r²SCAN and rev-vdW-DF2 values are VASP's, shifted by our DFT code's difference from it on single points in r²SCAN. The HSE06 value comes from the same code and supercells as its levels, with no dispersion forces. The rev-vdW-DF2 value comes from single points in VASP on r²SCAN's structures and spins, at each charge within 0.5 eV of the lowest in r²SCAN. HSE06's and rev-vdW-DF2's formation energies haven't been checked against measurements. HSE06's value rests on elemental Pd, and a hybrid is poorly suited to a metal with partly filled d bands.", "r²SCAN": {"program": "VASP, shifted towards our DFT code", "charge": 2, "energy_eV": 3.45}, "HSE06": {"program": "our DFT code", "charge": 2, "energy_eV": 3.24, "by_charge_with_fermi_level_at_valence_band_top_eV": {"+3": -2.48, "+2": -2.21, "+1": 0.81, "0": 3.94, "−2": 13.72}}, "rev-vdW-DF2": {"program": "VASP, shifted towards our DFT code", "charge": 2, "energy_eV": 3.54}, "agreement": {"on_the_sign": "they agree", "spread_eV": 0.3, "spread_as_percent_of_the_mean_size": 9}}, "explaining_quantities": {"about": "These are for the first supercell, and the charges that came out stable, except those whose energy is only an estimate. Each functional relaxes from the last one's structure, and stops once it's predicted to gain under 8 meV more (16 in r²SCAN, after its first step), so distances may be a few hundredths of an Å off its own minimum, or still the last one's. One k-point can split bonds that should be equal, by as much as 6% for a soft centre in a narrow gap, and so a splitting of that size doesn't show a real distortion. A guest's move off its site may be false too. Orbitals are Kohn–Sham ones at the supercell's one k-point, which misses the band edges, and count from that functional's own valence-band top with no correction for the cell's charge, so they aren't transition levels. The nearest atoms needn't all be bonded.", "host_band_edges_on_r²SCAN's_structure_with_the_mean_potentials_aligned": {"r²SCAN": {"valence_band_top_eV": 0.0, "conduction_band_bottom_eV": 4.29}, "HSE06": {"valence_band_top_eV": -0.7, "conduction_band_bottom_eV": 4.68}}, "host_static_permittivity_in_r²SCAN_principal_values": [15.5, 19.6, 21.4], "r²SCAN": {"moments_and_shares": "within VASP's atomic spheres", "by_charge": {"+3": {"nearest_atoms_Å": {"O": [1.99, 1.99, 1.99, 1.99]}, "largest_move_of_a_host_atom_Å": 0.34, "the_cell's_moment_μB": 1, "moment_on_the_guest_μB": 0.53, "highest_filled_orbital": {"eV": -0.09, "percent_on_the_guest": 13}, "lowest_empty_orbital": {"eV": 0.51, "percent_on_the_guest": 56}}, "+2": {"nearest_atoms_Å": {"O": [2.0, 2.0, 2.0, 2.0]}, "largest_move_of_a_host_atom_Å": 0.33, "the_cell's_moment_μB": 0, "highest_filled_orbital": {"eV": 0.12, "percent_on_the_guest": 57}, "lowest_empty_orbital": {"eV": 3.05, "percent_on_the_guest": 57}}, "+1": {"nearest_atoms_Å": {"O": [2.13, 2.13, 2.14, 2.14], "Hf": [2.54, 2.54]}, "largest_move_of_a_host_atom_Å": 0.26, "the_cell's_moment_μB": 1, "moment_on_the_guest_μB": 0.65, "highest_filled_orbital": {"eV": 2.11, "percent_on_the_guest": 57}, "lowest_empty_orbital": {"eV": 3.51, "percent_on_the_guest": 66}}, "0": {"nearest_atoms_Å": {"O": [2.06, 2.14, 2.19, 2.52]}, "largest_move_of_a_host_atom_Å": 0.38, "the_cell's_moment_μB": 0, "highest_filled_orbital": {"eV": 1.66, "percent_on_the_guest": 62}, "lowest_empty_orbital": {"eV": 4.41, "percent_on_the_guest": 11}}, "-2": {"nearest_atoms_Å": {"O": [2.14, 2.36, 2.52, 2.66], "Zr": [2.51, 2.65], "Hf": [2.62]}, "largest_move_of_a_host_atom_Å": 0.95, "the_cell's_moment_μB": 0, "highest_filled_orbital": {"eV": 2.9, "percent_on_the_guest": 27}, "lowest_empty_orbital": {"eV": 4.41, "percent_on_the_guest": 7}}, "-3": {"is_settled": false, "nearest_atoms_Å": {"O": [2.16, 2.37, 2.58, 2.69], "Zr": [2.47, 2.6], "Hf": [2.65]}, "largest_move_of_a_host_atom_Å": 0.98, "the_cell's_moment_μB": 1, "moment_on_the_guest_μB": 0.05, "highest_filled_orbital": {"eV": 4.06, "percent_on_the_guest": 11}, "lowest_empty_orbital": {"eV": 4.51, "percent_on_the_guest": 3}}}}, "HSE06": {"moments_and_shares": "Hirshfeld's and Voronoi's, in our DFT code", "by_charge": {"+3": {"nearest_atoms_Å": {"O": [1.96, 1.96, 1.97, 1.97]}, "largest_move_of_a_host_atom_Å": 0.34, "the_cell's_moment_μB": 1, "moment_on_the_guest_μB": 0.57, "highest_filled_orbital": {"eV": -0.13, "percent_on_the_guest": 3}, "lowest_empty_orbital": {"eV": 1.64, "percent_on_the_guest": 54}}, "+2": {"nearest_atoms_Å": {"O": [1.98, 1.98, 1.98, 1.98]}, "largest_move_of_a_host_atom_Å": 0.32, "the_cell's_moment_μB": 0, "highest_filled_orbital": {"eV": 0.0, "percent_on_the_guest": 33}, "lowest_empty_orbital": {"eV": 4.57, "percent_on_the_guest": 48}}, "+1": {"nearest_atoms_Å": {"O": [2.12, 2.12, 2.13, 2.13], "Hf": [2.54, 2.54]}, "largest_move_of_a_host_atom_Å": 0.27, "the_cell's_moment_μB": 1, "moment_on_the_guest_μB": 0.65, "highest_filled_orbital": {"eV": 2.04, "percent_on_the_guest": 46}, "lowest_empty_orbital": {"eV": 5.05, "percent_on_the_guest": 56}}, "0": {"nearest_atoms_Å": {"O": [2.07, 2.15, 2.18, 2.52]}, "largest_move_of_a_host_atom_Å": 0.38, "the_cell's_moment_μB": 0, "highest_filled_orbital": {"eV": 1.78, "percent_on_the_guest": 53}, "lowest_empty_orbital": {"eV": 5.56, "percent_on_the_guest": 9}}, "-2": {"nearest_atoms_Å": {"O": [2.12, 2.35, 2.51], "Zr": [2.51, 2.63], "Hf": [2.62]}, "largest_move_of_a_host_atom_Å": 0.95, "the_cell's_moment_μB": 0, "highest_filled_orbital": {"eV": 3.44, "percent_on_the_guest": 24}, "lowest_empty_orbital": {"eV": 5.53, "percent_on_the_guest": 8}}}}, "DD-RSH-CAM": {"moments_and_shares": "Hirshfeld's and Voronoi's, in our DFT code", "by_charge": {"+4": {"nearest_atoms_Å": {"O": [1.93, 1.94, 1.97, 1.97, 2.02, 2.02]}, "largest_move_of_a_host_atom_Å": 0.44, "the_cell's_moment_μB": 0, "highest_filled_orbital": {"eV": -0.2, "percent_on_the_guest": 0}, "lowest_empty_orbital": {"eV": 3.96, "percent_on_the_guest": 43}}, "+3": {"nearest_atoms_Å": {"O": [1.95, 1.95, 1.96, 1.96]}, "largest_move_of_a_host_atom_Å": 0.34, "the_cell's_moment_μB": 1, "moment_on_the_guest_μB": 0.63, "highest_filled_orbital": {"eV": -0.14, "percent_on_the_guest": 1}, "lowest_empty_orbital": {"eV": 2.88, "percent_on_the_guest": 57}}, "+2": {"nearest_atoms_Å": {"O": [1.97, 1.97, 1.97, 1.97]}, "largest_move_of_a_host_atom_Å": 0.32, "the_cell's_moment_μB": 0, "highest_filled_orbital": {"eV": -0.1, "percent_on_the_guest": 16}, "lowest_empty_orbital": {"eV": 5.92, "percent_on_the_guest": 47}}, "+1": {"nearest_atoms_Å": {"O": [2.11, 2.11, 2.13, 2.13], "Hf": [2.53, 2.53]}, "largest_move_of_a_host_atom_Å": 0.26, "the_cell's_moment_μB": 1, "moment_on_the_guest_μB": 0.69, "highest_filled_orbital": {"eV": 1.86, "percent_on_the_guest": 42}, "lowest_empty_orbital": {"eV": 6.57, "percent_on_the_guest": 6}}, "0": {"nearest_atoms_Å": {"O": [2.09, 2.17, 2.18, 2.52], "Hf": [2.59]}, "largest_move_of_a_host_atom_Å": 0.4, "the_cell's_moment_μB": 0, "highest_filled_orbital": {"eV": 1.95, "percent_on_the_guest": 54}, "lowest_empty_orbital": {"eV": 6.63, "percent_on_the_guest": 9}}, "-2": {"nearest_atoms_Å": {"O": [2.13, 2.34, 2.51], "Zr": [2.51, 2.63], "Hf": [2.63]}, "largest_move_of_a_host_atom_Å": 0.92, "the_cell's_moment_μB": 0, "highest_filled_orbital": {"eV": 3.89, "percent_on_the_guest": 24}, "lowest_empty_orbital": {"eV": 6.59, "percent_on_the_guest": 8}}, "-3": {"is_settled": false, "nearest_atoms_Å": {"O": [2.16, 2.37, 2.59], "Zr": [2.48, 2.58], "Hf": [2.66]}, "largest_move_of_a_host_atom_Å": 0.96, "the_cell's_moment_μB": 1, "moment_on_the_guest_μB": 0.07, "highest_filled_orbital": {"eV": 4.97, "percent_on_the_guest": 10}, "lowest_empty_orbital": {"eV": 6.72, "percent_on_the_guest": 6}}}}}, "structure": {"host": {"relaxed_in": "r²SCAN", "relaxed_by": "our DFT code", "cell": {"a": 5.133, "b": 5.204, "c": 5.312, "alpha": 89.89, "beta": 80.57, "gamma": 89.85}, "sites": [["Hf", "2i", 0.2229, 0.4587, 0.2084], ["Zr", "2i", 0.2246, 0.0427, 0.7095], ["O", "2i", 0.0505, 0.7554, 0.9784], ["O", "2i", 0.052, 0.7403, 0.4782], ["O", "2i", 0.4289, 0.167, 0.3435], ["O", "2i", 0.4318, 0.3345, 0.8447]], "starting_structure": "an ordered model of a disordered alloy, made by putting other elements into a structure from the Materials Project or the Crystallography Open Database and relaxing it with the learned potential PET-OMat"}, "defect_in_r²SCAN": {"supercell_vectors_Å": [[-6.006, 5.199, -5.218], [-6.042, -5.209, -5.214], [-3.35, 0.023, 10.493]], "the_16_nearest_atoms_from_the_guest_by_charge_Å": {"+3": [["O", -0.03, 0.87, -1.79], ["O", 0.05, -0.88, 1.78], ["O", -0.54, -1.71, -0.87], ["O", 0.57, 1.7, 0.87], ["O", -2.22, 1.17, -0.11], ["O", 2.26, -1.2, 0.11], ["Hf", -1.94, -0.24, -1.73], ["Hf", 1.96, 0.21, 1.72], ["Zr", 1.32, 2.48, -1.12], ["Zr", -1.31, -2.49, 1.12], ["O", -2.84, -1.27, 0.08], ["O", 2.86, 1.25, -0.08], ["Zr", -1.26, 2.85, 1.14], ["Zr", 1.28, -2.86, -1.14], ["O", -1.83, 1.31, 2.52], ["O", 1.86, -1.33, -2.52]], "+2": [["O", 0.04, 0.92, 1.77], ["O", 0.52, -1.73, 0.86], ["O", -0.04, -0.91, -1.78], ["O", -0.51, 1.73, -0.86], ["Zr", -1.95, 0.2, -1.68], ["Zr", 1.96, -0.18, 1.68], ["O", -2.41, -1.28, -0.15], ["O", 2.42, 1.3, 0.14], ["Hf", 1.3, -2.45, -1.11], ["Hf", -1.29, 2.47, 1.1], ["O", 2.83, -1.27, -0.09], ["O", -2.83, 1.29, 0.07], ["Hf", -1.29, -2.82, 1.1], ["Hf", 1.3, 2.84, -1.11], ["O", -1.84, -1.32, 2.48], ["O", 1.85, 1.34, -2.49]], "+1": [["O", -0.08, 0.97, -1.9], ["O", 0.07, -0.96, 1.9], ["O", -0.62, -1.82, -0.93], ["O", 0.61, 1.82, 0.94], ["Hf", -1.89, -0.19, -1.68], ["Hf", 1.89, 0.2, 1.69], ["O", 2.39, -1.26, 0.15], ["O", -2.4, 1.27, -0.15], ["Zr", -1.29, -2.42, 1.1], ["Zr", 1.28, 2.44, -1.1], ["O", 2.85, 1.25, -0.08], ["O", -2.86, -1.24, 0.09], ["Zr", 1.23, -2.84, -1.12], ["Zr", -1.24, 2.85, 1.13], ["O", 1.84, -1.31, -2.48], ["O", -1.85, 1.32, 2.49]], "0": [["O", -0.79, 1.43, -1.25], ["O", 1.73, -0.93, 0.85], ["O", -1.38, -1.69, -0.25], ["O", 1.29, -1.11, -1.86], ["Hf", -2.45, 0.12, -0.88], ["Hf", 1.09, 0.57, 2.33], ["O", -0.65, -0.56, 2.53], ["O", -0.04, 2.16, 1.65], ["Zr", 0.56, -2.63, -0.45], ["Zr", 0.64, 2.7, -0.34], ["O", 2.31, 1.61, 0.64], ["Hf", 2.82, 0.1, -0.84], ["Hf", 0.15, 0.54, -3.04], ["O", 1.71, 1.59, -2.03], ["O", -1.56, -0.53, -2.7], ["Zr", -1.89, -2.09, 1.81]], "-2": [["O", 1.33, -1.66, 0.18], ["O", -1.93, -0.94, -0.99], ["Zr", 2.35, 0.3, 0.81], ["O", -1.38, -1.1, 1.8], ["Hf", -0.66, -2.51, 0.35], ["Zr", -1.13, 0.65, -2.3], ["O", 0.97, 1.99, 1.48], ["O", 0.63, -0.51, -2.59], ["Hf", -0.57, 2.69, 0.28], ["O", 0.07, 2.28, -1.71], ["Zr", -2.82, 0.19, 0.7], ["Zr", -0.17, 0.67, 2.84], ["O", -2.38, 1.75, -0.74], ["O", 1.54, -0.43, 2.62], ["O", -1.81, 1.75, 1.97], ["Hf", 1.84, -2.0, -1.85]], "-3, not settled": [["O", 1.32, -1.7, 0.23], ["O", -1.93, -1.0, -0.94], ["Zr", 2.3, 0.28, 0.87], ["O", -1.39, -1.14, 1.86], ["Zr", -1.11, 0.6, -2.27], ["Hf", -0.67, -2.53, 0.39], ["O", 0.96, 1.99, 1.54], ["Hf", -0.56, 2.66, 0.31], ["O", 0.61, -0.59, -2.63], ["O", 0.05, 2.29, -1.71], ["Zr", -2.81, 0.16, 0.75], ["Zr", -0.15, 0.61, 2.86], ["O", -2.37, 1.72, -0.69], ["O", 1.56, -0.46, 2.73], ["O", -1.82, 1.71, 2.01], ["Hf", 1.83, -2.02, -1.79]]}}}, "notes": {"on all the methods": ["Charges from +4 to −4 were calculated, in a supercell of 72 atoms whose images lie 9.5 Å apart. There, at one mean-value k-point, away from Γ, VASP relaxed 292 defect structures with PBEsol, and then, with r²SCAN, the best at each charge that the defect held. A relaxation stops, often at its first step in the second functional, once it is predicted to gain under 4 meV more in the first or 8 meV in the second (16 after its first step), and that gain is counted. One that runs out of steps may have up to 50 meV left. The size correction (after Kumagai and Oba) uses a static permittivity of 16 to 21 by axis. Of the structures in PBEsol, 192 began from random places, at charges of +4, +3, +2, +1, 0, −1, −2, −3 and −4, and twelve of these came to no usable end. An earlier best structure at each such charge was also relaxed further in PBEsol, towards a tolerance of 0.2 meV. Where PBEsol left other forms near the best there, the lowest few were relaxed in r²SCAN too. Last, 13 in PBEsol began from the best structure of a nearby charge. That stage, with its finds carried to nearby charges, lowered the first supercell's own state by 0.15 eV at +3. Since the first supercell's size can decide between close structures, one more of them, at a charge of +1, was relaxed in r²SCAN in a larger one too. No clearly lower state came of that.", "Only its likeliest places and some random ones were calculated, so a lower one may have been missed.", "A guest that takes a host atom's site, and leaves that atom between the others, can count as this defect too, but the search often misses such forms. The values aren't compared with those of the two as separate defects, which may cost less.", "Only the nearest neighbours are listed, so longer bonds may be left out.", "Every value leaves out spin–orbit coupling, which in r²SCAN hardly changes the host's gap.", "The host was relaxed with its symmetry kept. On a coarser k-mesh that both codes took, VASP's gap with the supercell's PAW files differs from our DFT code's in HSE06 by −0.027 eV (−0.5%), and in DD-RSH-CAM by −0.047 eV (−0.7%). The conduction-band bottom is set by our DFT code's gap, so depths below it from VASP's cells would change by as much against VASP's own.", "DD-RSH-CAM's share of exact exchange comes from the electronic permittivity in r²SCAN, and wasn't made self-consistent. Fitted to the screening in the random-phase approximation on r²SCAN's bands, its inverse range is 1.49 Å⁻¹.", "The search can still miss a lower structure. In 91 settled defects of a random sample, twelve further random starting structures at each charge that they held lowered the least energy at some Fermi level by over 0.1 eV in 11, in r²SCAN's first supercell. The median of those falls was 0.4 eV (17% of the gap), and the largest 1.9 eV. Counting unstable charges too, 27 of 424 states fell by over 0.1 eV. This record's search had one more round than was tested there, and how often that still misses a structure wasn't measured.", "At a charge of +3, the search's last stage replaced its earlier state, for a gain of under 0.5 eV. That earlier state could still be the lower in a larger supercell or a hybrid.", "To scale any error here, 0.1 eV is 1.9% of this crystal's gap in HSE06. The tests and other runs of ours that the methods' notes cite mostly used earlier builds of the programs."], "on r²SCAN": ["Aligned by the mean electrostatic potential, HSE06's valence-band top lies 0.70 eV below r²SCAN's, and its conduction-band bottom 0.39 eV above r²SCAN's, whose gap is 4.29 eV with the supercell's settings. Unless it is said below, a deep level stays put while those edges move, so its depth changes by that edge's shift.", "With r²SCAN, VASP also relaxed the states that are stable or nearly so in a larger supercell, of 144 atoms whose images lie 12.4 Å apart, and corrected them likewise. That changed their energies by −0.07 eV at +4, 0.00 eV at +3, −0.01 eV at +2, +0.02 eV at +1, −0.01 eV at 0, +0.04 eV at −1, +0.06 eV at −2, +0.07 eV at −3 and +0.09 eV at −4. The results include those changes, while the structures and the relaxation that follows a capture are the first cell's. Any other charge takes the change of the nearest one that was repeated. Counting from the valence-band top, the first cell alone gave (+3/+2) at 0.53 eV; (+2/+1) at 2.96 eV; (+1/0) at 3.04 eV; (0/−2) at 4.69 eV; (−2/−3) at 5.36 eV. Not all of that is settled.", "The level (0/−2) takes more than one electron at once (negative U), and there the charge −1 lies 0.23 eV higher.", "At a charge of +2, it has 4 O at 2.00 Å. At a charge of +1, with one unpaired electron and 62% of the atoms' spin on one Pd, it has 4 O at 2.13 Å and 2 Hf at 2.54 Å. At a charge of +3, with one unpaired electron and 54% of the atoms' spin on one Pd, it has 4 O at 1.99 Å. At a charge of 0, it has 3 O at 2.06 to 2.19 Å. At a charge of −2, it has 3 O at 2.14 to 2.52 Å and 1 Zr at 2.51 Å, and one O atom has moved 1.0 Å away from it.", "At a charge of +4 it or the atoms near it can rearrange, but the best such structure that was found misses being stable by 0.10 eV where it comes nearest: it has 6 O at 1.96 to 2.07 Å.", "At a charge of +1 the defect can capture a hole from the valence-band top, which frees 2.99 eV. The atoms then rearrange, by 38.5 amu^½ Å in mass-weighted distance, and give 1.17 eV to phonons, so the emission peaks at 1.82 eV. Of that relaxation, 0.33 eV is the correction for the cell's size, mostly for the ions' polarisation beyond it. The motion and its forces are only those within the cell. An atom moves by 1.5 Å or more, even to the nearest copy of the final structure. Any error in HSE06's gap passes into these energies. One pair of parabolas doesn't describe so long a move, so the phonons' energy, the Huang–Rhys factor and the barrier can't be trusted. This isn't the light of a transition within Pd's own d or f shells, which wasn't calculated. The hole is taken from its band's edge, though by this method it first traps itself in this crystal, by 0.35 eV, which would lower the zero-phonon line by as much. In our tests of an earlier version of this method in GaN, emission peaks were 0.15 to 0.9 eV too low, or 4 to 26% of its gap.", "Where Pd has a partly filled d or f shell, its levels are less sure, since r²SCAN misplaces such a shell.", "At a charge of −3 the last electron lies on the host, is repelled by the defect, and is bound by less than the conduction-band bottom moves from r²SCAN to HSE06, so that charge isn't counted. Whether a charge more negative than −2 is stable isn't known, since that turns on an energy that this method can't give.", "These numbers aren't settled, and are only for information. With the Fermi level at the valence-band top, the formation energy came out at 18.89 eV at a charge of −3 and 24.52 eV at −4. Counted from the valence-band top, the runs put the level (−2/−3) at 5.37 eV.", "With the Fermi level less than 0.96 eV above the valence-band top its energy is below zero, so it would form until it had pushed the Fermi level back.", "The size correction reaches 2.7 eV in the first supercell, so the energy at a charge of +4 and +3 is less sure. The level (+3/+2) lies inside r²SCAN's own valence band, and would leave the gap if it moved with that edge to HSE06's. The charge +1 is stable by only 0.01 eV, which is within this method's error, so it may not be stable at all. HSE06 often makes so wide a gap too narrow, by a few tenths of an eV or, in the widest, by over 2 eV, so levels may lie further from one edge or both than is given, and one just inside the true gap may be missed. The edges' error also passes into the formation energies of charged states, and of those with a shallow or localised carrier.", "The chemical potentials rest on energies at 0 K in r²SCAN, by our DFT code, of the elements, the host and any competing phases, each relaxed within its symmetry and searched for lower magnetic states in small cells. Those phases were picked from lists of known and predicted crystals by earlier calculations and learned potentials' estimates, so one may have been missed. Unmeasured cells that seem to be only the host with a little of the guest weren't counted."], "on HSE06": ["Our DFT code then relaxed the perfect cell and nine of the defect's structures in HSE06, on the same lattice. The perfect cell's atoms moved by up to 0.02 Å, which gained 0.10 eV, and the defect's structures were given the same moves beforehand. The valence-band top and the gap of 5.45 eV are HSE06's by our DFT code for the crystal's own cell, whose atoms were relaxed likewise, but on a k-mesh and with its symmetry kept. That widened the gap by 0.07 eV.", "At each structure's end our DFT code searched for a lower electronic state, with the net spin free. The atoms were held in that search, so it can miss a state that is lower only once they have moved. For the states that count it found none more than 0.03 eV lower.", "With r²SCAN, VASP also relaxed the states that are stable or nearly so in a larger supercell, of 144 atoms whose images lie 12.4 Å apart, and corrected them likewise. That changed their energies by −0.07 eV at +4, 0.00 eV at +3, −0.01 eV at +2, +0.02 eV at +1, −0.01 eV at 0, +0.04 eV at −1, +0.06 eV at −2, +0.07 eV at −3 and +0.09 eV at −4. HSE06 wasn't run in that cell, and its energies at those charges are given the same changes. Any other charge takes the change of the nearest one that was repeated.", "As the Fermi level rises through the gap, the defect's charge goes from +3 to +2, then +1, then 0, then −2. (+3/+2) lies 0.26 eV above the valence-band top and 5.18 eV below the conduction-band bottom. (+2/+1) lies 3.02 eV above the valence-band top and 2.43 eV below the conduction-band bottom. (+1/0) lies 3.13 eV above the valence-band top and 2.32 eV below the conduction-band bottom. (0/−2) lies 4.89 eV above the valence-band top and 0.56 eV below the conduction-band bottom. It takes more than one electron at once (negative U), and there the charge −1 lies 0.24 eV higher.", "Counting from the valence-band top, the study from r²SCAN's energies, in HSE06's gap of 5.38 eV on r²SCAN's structure, has (+3/+2) at 0.52 eV; (+2/+1) at 2.99 eV; (+1/0) at 3.01 eV; (0/−2) at 4.72 eV; (−2/−3) at 5.37 eV. Not all of that study's levels are settled.", "At a charge of +2, it has 4 O at 1.98 Å. At a charge of +3, with one unpaired electron and 56% of the atoms' spin on one Pd, it has 4 O at 1.96 Å. At a charge of +1, with one unpaired electron and 62% of the atoms' spin on one Pd, it has 4 O at 2.12 Å and 2 Hf at 2.54 Å. At a charge of 0, it has 4 O at 2.07 to 2.52 Å. At a charge of −2, it has 3 O at 2.12 to 2.51 Å and 1 Zr at 2.51 Å, and one O atom has moved 0.9 Å away from it.", "At a charge of +4 it can rearrange, but the best such structure that was found misses being stable by 0.09 eV where it comes nearest: it has 6 O at 1.93 to 2.04 Å.", "The defect's own relaxation in HSE06 gained 0.05 eV at +4, 0.04 eV at +3, 0.02 eV at +2, 0.01 eV at +1, 0.01 eV at 0, 0.01 eV at −1, 0.01 eV at −2, 0.02 eV at −3 and 0.05 eV at −4.", "At a charge of +1 the defect can capture a hole from the valence-band top, which frees 3.02 eV. The atoms then rearrange, by 38.6 amu^½ Å in mass-weighted distance, and give 1.35 eV to phonons, so the emission peaks at 1.68 eV. Of that relaxation, 0.35 eV is the correction for the cell's size, mostly for the ions' polarisation beyond it. The motion and its forces are only those within the cell. An atom moves by 1.5 Å or more, even to the nearest copy of the final structure. Any error in HSE06's gap passes into these energies. One pair of parabolas doesn't describe so long a move, so the phonons' energy, the Huang–Rhys factor and the barrier can't be trusted. This isn't the light of a transition within Pd's own d or f shells, which wasn't calculated. This hybrid's light, as it's calculated here, wasn't checked against measurement.", "Where Pd has a partly filled d or f shell, its levels are less sure, since its starting structures and spins come from semilocal functionals, and a hybrid too can misplace such a shell. That near the valence-band top, and at so high a charge, (+3/+2) may not lie in the gap at all, given the error of the correction for the cell's size.", "The charge +1 is stable by only 0.05 eV, which is within this method's error, so it may not be stable at all. HSE06 often makes so wide a gap too narrow, by a few tenths of an eV or, in the widest, by over 2 eV, so levels may lie further from one edge or both than is given, and one just inside the true gap may be missed."], "on DD-RSH-CAM": ["Our DFT code then relaxed the perfect cell and nine of the defect's structures in DD-RSH-CAM, on the same lattice. The perfect cell's atoms moved by up to 0.06 Å, which gained 0.20 eV, and the defect's structures were given the same moves beforehand. The valence-band top and the gap of 6.53 eV are DD-RSH-CAM's by our DFT code for the crystal's own cell, whose atoms were relaxed likewise, but on a k-mesh and with its symmetry kept. That widened the gap by 0.14 eV. DD-RSH-CAM's share of exact exchange falls from 100% at short range to 21% at long range, which is the inverse of the crystal's electronic permittivity, and is half way between at 0.3 Å. Where a band edge is made of d levels whose shell isn't full, DD-RSH-CAM's gap can be far too wide: by 1 to 3 eV in the monoxides from MnO to NiO (Liu et al., 2020, J. Phys.: Condens. Matter 32, 015502). In our tests it is 0.7 eV too wide in TiO₂, whose shell is empty, and in LiCoO₂, whose cobalt has no moment, it is 6.5 eV where HSE06 gives 4.2.", "A charge of −3 isn't counted, since in r²SCAN the last carrier at −3 lies on the host, and is repelled by the defect.", "At each structure's end our DFT code searched for a lower electronic state, with the net spin free. The atoms were held in that search, so it can miss a state that is lower only once they have moved. For the states that count it found none more than 0.03 eV lower.", "With r²SCAN, VASP also relaxed the states that are stable or nearly so in a larger supercell, of 144 atoms whose images lie 12.4 Å apart, and corrected them likewise. That changed their energies by −0.07 eV at +4, 0.00 eV at +3, −0.01 eV at +2, +0.02 eV at +1, −0.01 eV at 0, +0.04 eV at −1, +0.06 eV at −2, +0.07 eV at −3 and +0.09 eV at −4. DD-RSH-CAM wasn't run in that cell, and its energies at those charges are given the same changes. Any other charge takes the change of the nearest one that was repeated.", "As the Fermi level rises through the gap, the defect's charge seems to go from +4 to +3, then +2, then +1, then 0, then −2, then −3. (+4/+3) lies 0.54 eV above the valence-band top and 5.99 eV below the conduction-band bottom. (+3/+2) lies 0.79 eV above the valence-band top and 5.73 eV below the conduction-band bottom. (+2/+1) lies 3.58 eV above the valence-band top and 2.94 eV below the conduction-band bottom. (+1/0) lies 4.03 eV above the valence-band top and 2.49 eV below the conduction-band bottom. (0/−2) lies 5.65 eV above the valence-band top and 0.88 eV below the conduction-band bottom. It takes more than one electron at once (negative U), and there the charge −1 lies 0.22 eV higher. (−2/−3) isn't settled, and came out 6.25 eV above the valence-band top and 0.28 eV below the conduction-band bottom.", "Counting from the valence-band top, the study from r²SCAN's energies, in HSE06's gap of 5.4 eV, has (+3/+2) at 0.52 eV; (+2/+1) at 2.99 eV; (+1/0) at 3.01 eV; (0/−2) at 4.72 eV; (−2/−3) at 5.37 eV. That puts (+3/+2) 4.86 eV, (+2/+1) 2.39 eV, (+1/0) 2.37 eV, (0/−2) 0.66 eV and (−2/−3) 0.01 eV below HSE06's conduction-band bottom. Not all of that study's levels are settled.", "At a charge of +2, it has 4 O at 1.97 Å. At a charge of +3, with one unpaired electron and 61% of the atoms' spin on one Pd, it has 4 O at 1.96 Å. At a charge of +1, with one unpaired electron and 64% of the atoms' spin on one Pd, it has 4 O at 2.12 Å and 2 Hf at 2.53 Å. At a charge of +4, it has 6 O at 1.93 to 2.02 Å. At a charge of 0, it has 4 O at 2.09 to 2.52 Å.", "At a charge of −4 it can rearrange, but the best such structure that was found misses being stable by 0.02 eV where it comes nearest: it has 3 O at 2.19 to 2.66 Å, 2 Zr at 2.43 to 2.56 Å and 1 Hf at 2.65 Å, and one O atom has moved 0.9 Å away from it.", "The defect's own relaxation in DD-RSH-CAM gained 0.18 eV at +4, 0.15 eV at +3, 0.10 eV at +2, 0.03 eV at +1, 0.03 eV at 0, 0.03 eV at −1, 0.04 eV at −2, 0.05 eV at −3 and 0.08 eV at −4.", "At a charge of +1 the defect can capture a hole from the valence-band top, which frees 3.58 eV. The atoms then rearrange, by 38.6 amu^½ Å in mass-weighted distance, and give 1.45 eV to phonons, so the emission peaks at 2.13 eV. Of that relaxation, 0.35 eV is the correction for the cell's size, mostly for the ions' polarisation beyond it. The motion and its forces are only those within the cell. An atom moves by 1.5 Å or more, even to the nearest copy of the final structure. Any error in DD-RSH-CAM's gap passes into these energies. One pair of parabolas doesn't describe so long a move, so the phonons' energy, the Huang–Rhys factor and the barrier can't be trusted. This isn't the light of a transition within Pd's own d or f shells, which wasn't calculated. This hybrid's light, as it's calculated here, wasn't checked against measurement.", "Where Pd has a partly filled d or f shell, its levels are less sure, since its starting structures and spins come from semilocal functionals, and a hybrid too can misplace such a shell. That near the conduction-band bottom, and at so high a charge, (−2/−3) may not lie in the gap at all, given the error of the correction for the cell's size.", "In the study in r²SCAN, the last hole at a charge of +4 is bound hardly more deeply, if at all, than one that traps itself in the perfect crystal, which gains 0.35 eV with its self-interaction avoided. So it may belong or pass to the host, and that charge may not be stable.", "No charge more positive than +4 was calculated, though it may reach one, so a level may be missing, and the formation energy too high."]}, "run_times": ["HSE06 single point, with a search for lower states, in our DFT code, 2 runs (72 to 73 atoms): 240 to 518 s each on 8 vCPUs (AMD EPYC).", "HSE06 relaxation, with a search for lower states, in our DFT code, 11 runs (72 to 73 atoms): 307 to 3,854 s each on 8 vCPUs (AMD EPYC, Intel Xeon).", "HSE06 band edges of the host in our DFT code (12 atoms): 26 s on 16 vCPUs (AMD EPYC).", "HSE06 relaxation of the host's own cell in our DFT code (12 atoms): 180 s on 8 vCPUs (Intel Xeon).", "HSE06 band edges of the host in our DFT code (12 atoms): 40 s on 8 vCPUs (AMD EPYC).", "DD-RSH-CAM single point, with a search for lower states, in our DFT code, 2 runs (72 to 73 atoms): 339 to 738 s each on 8 vCPUs (AMD EPYC, Intel Xeon).", "DD-RSH-CAM relaxation, with a search for lower states, in our DFT code, 11 runs (72 to 73 atoms): 609 to 3,179 s each on 8 vCPUs (AMD EPYC, Intel Xeon).", "DD-RSH-CAM band edges of the host in our DFT code (12 atoms): 32 s on 16 vCPUs (AMD EPYC).", "DD-RSH-CAM relaxation of the host's own cell in our DFT code (12 atoms): 278 s on 8 vCPUs (Intel Xeon).", "DD-RSH-CAM band edges of the host in our DFT code (12 atoms): 132 s on 8 vCPUs (AMD EPYC).", "HSE06 single point of a reference in our DFT code (1 atoms): 21 s on 8 vCPUs (AMD EPYC).", "r²SCAN single point, with a search for lower states, in our DFT code, 7 runs (72 to 73 atoms): 38 to 315 s each on 8 vCPUs (AMD EPYC, Intel Xeon).", "r²SCAN single point of a reference in our DFT code (1 atoms): 3 s on 8 vCPUs (AMD EPYC).", "G₀W₀ of the host in our DFT code (12 atoms): 14 s on 16 vCPUs (AMD EPYC).", "G₀W₀ of a doped supercell in our DFT code, 3 runs (73 atoms): 130 to 140 s each on 16 vCPUs (Intel Xeon)."]}